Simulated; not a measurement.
{"formula": "ScCoSn", "space_group": "Cmcm", "property": "plasma frequency and Fermi velocity", "method": {"name": "r²SCAN", "program": "The DFT code and BoltzTraP2 26.3.1", "known_error": "In our tests on 28 metals, its plasma frequencies missed the measured ones by 13% in the median and were mostly too high, most of all in the magnets Fe and FeSn, at 1.7 and 2.6 times the measured."}, "notes": ["BoltzTraP2 interpolated the bands from 1144 irreducible k-points. The sums over the Fermi surface are at 300 K, without spin–orbit coupling. The plasma frequency is Drude's, unscreened. All electrons are taken to have one mean free path λ, which isn't calculated. Correlations that make electrons heavier are left out.", "These are the figures of the magnetic order that is given, and can change much with that order.", "The remaining notes are on the crystal's structure and ground state.", "r²SCAN puts the magnetic metals Cr, Fe and Co too low in energy beside many of their compounds, so one that has been made can seem unstable, most of all where that element is among its competing phases.", "r²SCAN can give a metal moments that are too large, or that the real one lacks, and can choose the wrong order."], "caution": "The crystal's structure or ground state is in some doubt; see the notes after the results.", "structure": {"cell": {"a": 4.263, "b": 11.609, "c": 4.339}, "sites": [["Sc", "4c", 0, 0.108, 0.25], ["Co", "4c", 0, 0.7543, 0.25], ["Sn", "4c", 0, 0.3822, 0.25]], "relaxed_in": "r²SCAN", "starting_structure": "a calculated one from the Alexandria database"}, "values": {"plasma_frequency_eV": 2.87, "rms_fermi_velocity_1e5_m_per_s": 3.09, "resistivity_times_mean_free_path_1e-16_ohm_m2": 21.2, "lowest_plasma_frequency_eV": 1.52, "highest_plasma_frequency_eV": 3.51, "resistivity_times_mean_free_path_along_best_axis_1e-16_ohm_m2": 14.3, "resistivity_times_mean_free_path_along_worst_axis_1e-16_ohm_m2": 50.6}, "ground_state": {"method": "r²SCAN", "program": "dft", "energy_above_hull_meV_per_atom": 57, "magnetic_order": "antiferromagnetic"}, "notes_on_the_results": {"notes": ["The plasma frequency is 3.51 eV along c, 3.18 along a and 1.52 along b, with a root mean square of 2.87. On their own k-mesh, these sums have 0.59 states per eV and atom at the Fermi level.", "The resistivity times λ is 14.3 × 10⁻¹⁶ Ω m² along c, 19.4 along a and 50.6 along b, with a harmonic mean of 21.2.", "The remaining notes are on the crystal's structure and ground state.", "Another structure of this formula, one from the Materials Project in space group Pnma, lies 35 meV per atom below the crystal."]}, "run_times": {"this_property": ["r²SCAN single point with band energies, 8 runs (12 atoms, 432 k-points, spin-polarised): from 21 s (bands at 180 k-points) to 87 s (bands at 572 k-points) on 16 vCPUs, summing to 7.6 min.", "BoltzTraP2, band interpolation and Boltzmann transport, 4 runs (12 atoms): from 4 s (14 bands, 72 irreducible k-points) to 11 s (16 bands, 1,144 irreducible k-points) on 4 vCPUs (Intel Xeon), summing to 26 s.", "Together these used 2.1 vCPU-hours."]}}